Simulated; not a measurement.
{"property": "migration barrier of a dopant or an impurity", "host": "Si2N2O", "host_structure": "orthorhombic", "guest": "Fe", "defect": "interstitial Fe", "charge": 2, "unpaired_electrons": 4, "choice_of_charge": "A rough first look in r²SCAN tried the charges +3, +2, +1 and 0. This one was taken as the lowest of those over part of the gap. It needn't be the stable one at a given Fermi level.", "definition": "The highest point of the lowest path that was found on which the guest can travel without end in at least one direction, counted from the defect's lowest form (a form is a relaxed local minimum), at a fixed charge and spin. As for diffusion in equilibrium, the path needn't pass through that form, though a guest that starts there has to get out of it first. The guest may take a host atom's site while that atom stays beside it (within 3.3 Å for the lowest form, unless the path has a lower one, and about 4.7 Å on the way, or 0.3 Å more in the larger cell). It leaves out the energy to form the defect, and any trapping at others.", "method": "Plane-wave PAW DFT in our DFT code, on the host's r²SCAN lattice, with the supercell fixed and all atoms free. Forms were relaxed from many starts and joined by climbing-image elastic bands, in r²SCAN at 420 eV, in 80 sites with one mean-value k-point. The search then went on from its low forms and hops in 240 sites with the Γ point. In all it took 83 relaxations and 32 bands in r²SCAN. r²SCAN's barrier is from single points on the deciding structures, at 520 eV with one mean-value k-point. HSE06's adds to each of those the change from r²SCAN to HSE06 in the 80-site cell, where both relaxed the forms and the bands. HSE06 had no search of its own. The number of unpaired electrons was held, and a path on which it changes could be lower. A charged cell has a uniform background, and no correction, which would nearly cancel in a barrier. There is no zero-point, thermal, spin–orbit or added dispersion term.", "known_errors": "Against measured barriers of interstitials, r²SCAN missed 13 in covalent semiconductors, mostly silicon, by 0.11 eV on average (at worst 0.75 too low); 5 of H, Li and He in TiO₂, SnO₂ and In₂O₃ by 0.42 eV on average (at worst 1.15 too low); and 10 loosely measured ones, most in nitrides, by 0.43 eV on average (at worst 1.15 too low). HSE06 did about as well. None was of a halogen or in HfO₂, ZrO₂ or Al₂O₃, and a measured barrier can include trapping or be along a harder direction. The search can miss a lower form or path. A second one, with other random starts and twice the effort, moved 3 of 97 barriers by over 0.1 eV. VASP, on the same structures, came within 0.02 eV of 18 r²SCAN barriers of closed-shell defects in hosts with a gap, on average, and 0.11 at worst.", "migration_barrier_eV": {"r2SCAN": 0.64, "HSE06": 0.6}, "r2SCAN_barrier_is_for_travel": "along [0 0 1]", "directions": {"about": "These are r²SCAN's as relaxed, and those by extent count from form A. Directions and planes are in the conventional cell, and stand for their equivalents, which together may span more dimensions than one path does. All but the lowest had a lighter search, and so are upper bounds.", "r2SCAN_barriers_by_extent_of_travel_eV": {"along [0 0 1]": 0.64}}, "path": {"about": "Structures and energies here are r²SCAN's as relaxed, before the final single points, and energies count from form A. A letter stands for all of a form's copies by symmetry, and a hop may be taken either way. Up to five of the lowest forms are listed, with those on the path. Other atoms than those named may lie well off their sites.", "forms": {"A": {"r2SCAN_energy_eV": 0.0, "is": "Fe between the sites. Nearest to the guest are 2 O at 2.08 to 2.22 Å, 2 N at 2.28 Å and 1 O at 2.59 Å."}, "B": {"r2SCAN_energy_eV": 5.19, "is": "Fe on a site of Si, with a displaced Si atom 2.7 Å from it. Nearest to the guest are 3 N at 1.82 to 2.00 Å and 1 O at 2.02 Å."}, "C": {"r2SCAN_energy_eV": 5.26, "is": "Fe on a site of Si, with a displaced Si atom 2.6 Å from it. Nearest to the guest are 3 N at 1.80 to 1.98 Å and 1 O at 2.04 Å."}}, "hops": [{"hop": 1, "between": ["A", "A"], "largest_moves": "Fe by 2.8 Å", "r2SCAN_energies_along_it_eV": [0.0, 0.12, 0.44, 0.64, 0.45, 0.11, 0.0], "is_the_highest": true, "its_moments_or_occupations_change_on_the_way": true}], "a_sequence_of_hops_that_repeats": [1], "at_the_highest_saddle": "Nearest to the guest are 2 O at 1.94 to 1.98 Å."}, "r2SCAN_as_relaxed_by_sites_in_the_supercell_eV": {"80": 0.64, "240": 0.64, "80, for the larger cell's form and saddle": 0.64}, "structures": {"about": "The cells are the host's r²SCAN ones. The atoms are those within 4.5 Å of the guest, in Å from it, as r²SCAN relaxed them. The saddle needn't lie beside the lowest form.", "space_group": "Cmc2_1 (36)", "conventional_cell_ang": [[8.884, 0.0, 0.0], [0.0, 5.501, 0.0], [0.0, 0.0, 4.856]], "supercell_ang": [[8.884, 11.003, 0.0], [8.884, -11.003, 0.0], [8.884, 0.0, -14.568]], "lowest_form": ["Fe 0.00 0.00 0.00", "O 0.00 2.06 0.24", "O 0.00 -0.82 -2.07", "N 1.83 -1.33 -0.26", "N -1.83 -1.33 -0.26", "O 0.00 -0.87 2.44", "N -2.45 1.32 -0.32", "N 2.45 1.33 -0.32", "Si -1.61 -1.25 -2.01", "Si 1.61 -1.25 -2.01", "Si -2.92 -0.15 0.47", "Si 2.92 -0.15 0.47", "Si -1.61 2.61 0.46", "Si 1.61 2.61 0.46", "O 0.00 -3.23 0.19", "N -2.51 0.00 2.12", "N 2.51 0.00 2.12", "Si -1.57 -2.94 0.46", "Si 1.57 -2.94 0.46", "Si -1.57 -1.24 2.87", "Si 1.58 -1.24 2.87", "N -2.51 -0.01 -2.75", "N 2.51 -0.01 -2.75", "Si -2.87 1.51 -2.00", "Si 2.88 1.51 -2.00", "N -1.95 2.75 2.12", "N 1.95 2.75 2.12", "N -1.94 -2.76 2.12", "N 1.94 -2.76 2.12", "N -1.93 2.73 -2.74", "N 1.93 2.73 -2.74", "N -1.92 -2.76 -2.73", "N 1.92 -2.76 -2.73", "Si -2.89 1.52 2.89", "Si 2.89 1.52 2.89", "O -4.45 -0.51 0.17", "O 4.45 -0.51 0.17"], "highest_saddle": ["Fe 0.00 0.00 0.00", "O 0.00 1.45 1.28", "O 0.00 -1.67 -1.05", "N -2.31 0.44 0.71", "N 2.31 0.44 0.71", "Si -1.64 -2.16 -0.92", "Si 1.64 -2.16 -0.92", "Si -1.63 1.81 1.55", "Si 1.64 1.81 1.55", "N -1.94 -2.27 0.76", "N 1.94 -2.27 0.76", "Si -2.86 0.64 -0.94", "Si 2.87 0.64 -0.94", "N -2.48 -0.87 -1.68", "N 2.49 -0.87 -1.68", "N -1.89 1.87 -1.66", "N 1.89 1.87 -1.66", "Si -2.86 -1.03 1.53", "Si 2.86 -1.03 1.53", "O 0.00 1.38 -3.59", "Si -1.58 3.42 -0.92", "Si 1.58 3.42 -0.92", "N -1.97 3.27 0.76", "N 1.97 3.27 0.76", "O 0.00 3.73 -1.12", "O 0.00 -1.77 3.66", "Si -1.57 1.74 -3.36", "Si 1.57 1.74 -3.36", "N -2.49 -0.86 3.19", "N 2.49 -0.86 3.19", "N -1.96 1.90 3.20", "N 1.97 1.90 3.20", "O 0.00 -4.08 1.26", "Si -1.57 -3.79 1.53", "Si 1.57 -3.79 1.53", "N -1.91 -3.65 -1.68", "N 1.91 -3.65 -1.68"]}, "warnings_in_any_run_including_those_set_aside": {"cutoff_below_recommended": "The cutoff of 420 eV is below the recommended 500 eV.", "changed_orbitals": "An atom's p, d or f electrons moved to other orbitals or atoms between two SCF runs.", "neb_electronic_states": "The barrier may be based on energies from two different electronic states.", "neb_end_point": "The last end point is at least 5.280 eV higher than another geometry on the same side of the energy maximum, so the barrier from this end point is underestimated."}, "run_times": ["a first look at one charge, with several r²SCAN relaxations side by side, in our DFT code (81 atoms): 414 s on 16 vCPUs (AMD EPYC).", "a stretch of the search, which is many r²SCAN relaxations and elastic bands, in our DFT code, 3 runs (81 to 241 atoms): 1,736 to 6,689 s each on 16 vCPUs (AMD EPYC).", "r²SCAN single point, in our DFT code, 4 runs (81 atoms): 12 to 28 s each on 16 vCPUs (AMD EPYC).", "r²SCAN single point, at the higher cutoff and on the finer mesh, in our DFT code, 2 runs (241 atoms): 94 to 162 s each on 16 vCPUs (AMD EPYC).", "relaxations in r²SCAN and then in HSE06, in our DFT code (81 atoms): 152 s on 16 vCPUs (AMD EPYC).", "elastic bands in r²SCAN and then in HSE06, with their ends' relaxations, in our DFT code (81 atoms): 1,214 s on 16 vCPUs (AMD EPYC).", "HSE06 single point, in our DFT code (81 atoms): 100 s on 16 vCPUs (AMD EPYC)."]}